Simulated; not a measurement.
{"formula": "Ti4ZnGa11", "space_group": "P4mm", "property": "orbital make-up of the electronic states", "method": {"name": "r²SCAN, with Löwdin's projections of the states", "program": "our DFT code", "known_error": "In our tests on 61 crystals, our DFT code and VASP agreed within 0.05 eV on a centre and 1 point on a share nine times in ten, but another choice of orbitals often changes a share by 10 to 60% of itself, and typically moves a centre by 0.1 eV, or by 0.3 for an early metal's d and 0.7 for a metal's p."}, "notes": ["Our DFT code projects the states on free atoms' orbitals, made orthogonal by Löwdin's method, and our own script averages over energy, so counts and shares are approximate.", "A shell's centre is the mean energy of the middle 80% of its filled states, over all its element's atoms, and its marks are the means around their 10% and 90% points. Its count includes its share of the bonds, so a formally empty shell has one too.", "In our tests against measurement (in arXiv:1505.05245 and arXiv:2007.11150), r²SCAN put the d states of Zn and Cd 1.6 to 3.2 eV too high.", "Energies are from the Fermi level, and states are counted down to −17 eV. A shell may have gaps between its marks, so its centre is a mean and needn't be a level. Weight in a distant band can pull a mark far out, and the centre too.", "Densities of states are of both spins, and are converged to about 5%, except beside narrow peaks and in dips. Those at the Fermi level are averaged over about 0.1 eV, so beside a steep edge they take in its tail.", "The rest of the states lies in shells that aren't named, such as most elements' outer s, or in no orbital, as between the atoms. Most metals' empty p shells aren't projected on, so their neighbours' counts and shares take in part of that weight."], "values": {"filled_shells": {"Ti 3d": {"electrons_per_atom": 3.1, "centre_eV": -1.89, "lower_mark_eV": -5.4, "upper_mark_eV": -0.4}, "Zn 3d": {"electrons_per_atom": 9.9, "centre_eV": -7.7, "lower_mark_eV": -8.0, "upper_mark_eV": -7.2}, "Ga 4s": {"electrons_per_atom": 1.1, "centre_eV": -6.76, "lower_mark_eV": -10.7, "upper_mark_eV": -2.4}, "Ga 4p": {"electrons_per_atom": 2.2, "centre_eV": -4.22, "lower_mark_eV": -9.2, "upper_mark_eV": -1.2}}, "states_at_the_fermi_level_per_eV_per_atom": 0.27, "mean_states_per_eV_per_atom_in_ranges_from_the_fermi_level": {"−1.5 to 0 eV": 0.44, "−0.3 to 0 eV": 0.26, "0 to 0.3 eV": 0.29, "0 to 1.5 eV": 0.55}, "shares_at_the_fermi_level_percent": {"Ti 3d": 66, "Ga 4p": 24, "Ga 4s": 5, "the rest": 5}, "states_at_the_fermi_level_per_eV_per_atom_of_its_element": {"Ti 3d": 0.7, "Zn 3d": 0.011, "Ga 4s": 0.021, "Ga 4p": 0.092}}, "structure": {"cell": {"a": 3.834, "c": 16.656}, "sites": [["Ti", "1a", 0, 0, 0], ["Ti", "1a", 0, 0, 0.2365], ["Ti", "1b", 0.5, 0.5, 0.5007], ["Ti", "1b", 0.5, 0.5, 0.7344], ["Zn", "1a", 0, 0, 0.495], ["Ga", "1a", 0, 0, 0.7387], ["Ga", "1b", 0.5, 0.5, 0.2475], ["Ga", "1b", 0.5, 0.5, 0.9956], ["Ga", "2c", 0.5, 0, 0.1193], ["Ga", "2c", 0.5, 0, 0.3738], ["Ga", "2c", 0.5, 0, 0.6145], ["Ga", "2c", 0.5, 0, 0.867]], "relaxed_in": "r²SCAN", "starting_structure": "a calculated one, made by putting other elements into a structure from the Materials Project or the Crystallography Open Database and relaxing it with the learned potential PET-OMat"}, "ground_state": {"method": "r²SCAN", "program": "our DFT code", "energy_above_hull_meV_per_atom": 16, "magnetic_order": "none"}, "notes_on_the_results": {"notes": ["Within 1.5 eV of the Fermi level the density of states, per eV and atom and averaged over about 0.1 eV, is highest (1.21) at the upper end of that range. Within 1.5 eV of the Fermi level it is lowest (0.26) at −0.15 eV."]}, "run_times": {"this_property": ["Our DFT code, r²SCAN single point with density of states (16 atoms, 243 k-points, 1,156-point k-mesh for the density of states): 51 s on 16 vCPUs (AMD EPYC)."]}}